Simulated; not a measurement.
{"formula": "Ba4Co6F19", "space_group": "C2", "property": "relaxed structure and formation energy", "method": {"name": "r²SCAN+U (U = 2.3 eV on Co)", "program": "dft", "known_error": "On oxides and halides with a U in our tests, it missed measured formation enthalpies by 0.03 eV per atom and volumes by 1% on average. Its competing phases and elements may have used any of our builds. Put on one zero, their energies agreed within 0.13 meV per atom in nine of ten, but about one magnetic run in fifty ended in another state."}, "notes": ["A learned potential took the relaxation's first steps, and DFT finished it. No distortion of lower symmetry was looked for, except any that an order of spins or orbitals brings, so the crystal may be unstable against one.", "The hull is built from a list of measured and predicted phases of these elements, in the same method. Most of those were relaxed by a learned potential and then loosely by DFT, which in a few left the potential's cell as it was.", "The energies of the metals with a U, and of O₂, F₂ and Cl₂, each have a shift that is fitted to measured formation enthalpies.", "In our tests on fluorides of Cr and Co, the method favoured the metal's higher valence by about 0.2 eV per metal atom, which bears on the energy above the hull.", "A label such as Ba1 counts that element's sites, in the structure's order.", "The formation energy is relative to bcc Ba, Co's fitted energy and F₂'s fitted energy.", "Our list of phases has no other structure of this formula, so none was compared.", "In our tests on five chlorides and bromides, the gap in r²SCAN with a U was up to 1.5 eV too narrow. We have tested no fluoride, whose gap may be several eV too narrow.", "r²SCAN+U can choose the wrong magnetic order, or give one to a crystal that really has none.", "With a U, an order of the d orbitals can distort a crystal far more than it really does."], "caution": "Some of these results are doubtful; see the notes after them.", "values": {"formation_energy_eV_per_atom": -3.049, "energy_above_hull_meV_per_atom": 48, "band_gap_eV": 1.29, "gap_is_direct": true, "least_direct_gap_eV": 1.29, "density_g_per_cm3": 5.0, "volume_Å3_per_atom": 14.49, "magnetic_order": "ferrimagnetic", "kind_of_order_is_decided_in_this_method": true, "net_moment_μB_per_formula_unit": 1.0, "dimensions_of_bonding": 3, "is_polar": true, "nearest_neighbours_Å": {"Co–F": 2.01, "Ba–F": 2.65}, "neighbours": {"Ba1 and Ba2": "10 F at 2.65 to 2.82 Å", "Co1, Co2 and Co4": "6 F at 2.01 to 2.07 Å [CoF₆ octahedron, angles 83 to 112°]", "Co3": "6 F at 2.10 to 2.17 Å and 1 Co at 2.59 Å [CoF₆ octahedron, angles 78 to 108°]", "F1": "4 Ba at 2.73 Å", "F2, F3, F4, F5 and F6": "2 Co at 2.01 to 2.11 Å (93 to 116° apart) and 2 Ba at 2.75 to 2.82 Å", "F7, F8, F10 and F11": "2 Co at 2.01 to 2.17 Å (122 to 125° apart) and 2 Ba at 2.75 to 2.82 Å", "F9": "2 Co at 2.11 and 2.12 Å (75° apart) and 2 Ba at 2.65 and 2.71 Å"}, "shortest_distances_of_other_pairs_Å": {"Ba–Co": 3.48}, "lowest_mixture_of_other_formulas": [{"formula": "Ba2Co3F10", "space_group": "C2/m", "share_of_atoms": 0.948, "formation_energy_eV_per_atom": -3.114, "structure_is_from": "Alexandria"}, {"formula": "BaF2", "space_group": "Fm-3m", "share_of_atoms": 0.035, "formation_energy_eV_per_atom": -4.197, "structure_is_from": "the Materials Project"}, {"formula": "Co", "share_of_atoms": 0.017}], "energy_above_that_mixture_meV_per_atom": 48}, "structure": {"cell": {"a": 13.313, "b": 9.456, "c": 9.352, "beta": 134.47}, "sites": [["Ba", "4c", 0.1666, 0, 0.5], ["Ba", "4c", 0.1667, 0.3332, 0.8343], ["Co", "2a", 0, 0.0038, 0], ["Co", "2a", 0, 0.327, 0], ["Co", "4c", 0.0019, 0.6704, 0.1402], ["Co", "4c", 0.1579, 0.6666, 0.6569], ["F", "2b", 0, 0.1677, 0.5], ["F", "2b", 0, 0.5162, 0.5], ["F", "2b", 0, 0.817, 0.5], ["F", "4c", 0.0003, 0.1661, 0.1484], ["F", "4c", 0.0415, 0.453, 0.2088], ["F", "4c", 0.0468, 0.8844, 0.8754], ["F", "4c", 0.1662, 0.6283, 0.8764], ["F", "4c", 0.1691, 0.7097, 0.4565], ["F", "4c", 0.1758, 0.6591, 0.174], ["F", "4c", 0.2115, 0.3342, 0.171], ["F", "4c", 0.2119, 0.9976, 0.254]], "relaxed_in": "r²SCAN+U (U = 2.3 eV on Co)", "before_relaxation": {"source": "a calculated one from the Alexandria database", "space_group": "I23", "cell": {"a": 9.57}, "sites": [["Ba", "8c", 0.1671, 0.1671, 0.1671], ["Co", "12e", 0.1573, 0.5, 0], ["F", "2a", 0, 0, 0], ["F", "12d", 0.3459, 0, 0], ["F", "24f", 0.0408, 0.2875, 0.6697]]}}, "notes_on_the_results": {"notes": ["The crystal's relaxation began in space group I23 with 29 atoms in the primitive cell, and didn't keep that symmetry.", "Through its 10 F, each Ba shares faces with 3 Co, edges with 3 Ba and 3 Co, and corners with 6 Ba and 3 Co. Through its 6 F, each Co shares faces with 2 Ba, edges with 2 Ba and 1 Co, and corners with 2 Ba and 4 Co (Co–F–Co 112 to 125°).", "The lowest calculated mixture of competing phases rests on the fitted energy of Co, with which that metal's compounds are usually off by 0.1 eV for each of its atoms, and seldom by over 0.3. Alloys and other metal-rich compounds of Co are left out in r²SCAN+U, and one of them might lower the mixture.", "Occupations of the d shells' natural orbitals, out of 1 for each spin, with U = 2.3 eV on Co: Co4, majority 1.00 × 5 and minority 1.00 × 2, 0.10, 0.08, 0.03; Co2, majority 1.00 × 5 and minority 1.00 × 2, 0.09 × 2, 0.04; Co1, majority 1.00 × 5 and minority 1.00 × 2, 0.09 × 2, 0.05; Co3, majority 1.00 × 4, 0.99 and minority 0.99 × 2, 0.47, 0.05 × 2.", "The electrons with a U may settle in several states, and this is the lowest that a search found in this cell. The orbitals with a U have less symmetry than the starting structure, and the atoms were free to follow.", "The band gap is direct, at the zone-boundary point k = (0.5, 0.5, 0). Both edges of the gap belong to the majority spin. The valence bands are as high at the zone-boundary point k = (1, 0, 0), to within 0.01 eV. The conduction bands are as low at Γ, to within 0.01 eV. Here k is in the reciprocal axes of the conventional cell."]}, "run_times": {"relaxation_and_ground_state": ["The learned potential PET-OMat, first guess at the structure, which DFT may not use (29 atoms): 9 s on 4 vCPUs (AMD EPYC).", "r²SCAN+U single point, 6 runs (29 atoms): from 20 s (4×4×4 k-mesh, light settings) to 50 s (16 k-points, spin-polarised, light settings) on 4 vCPUs (AMD EPYC), summing to 3.4 min.", "r²SCAN+U single point, 29 runs: from 14 s (29 atoms, 45 k-points, light settings) to 7.3 min (58 atoms, 108 k-points, spin-polarised) on 16 vCPUs (AMD EPYC), summing to 51 min.", "r²SCAN+U search for the lowest filling of the orbitals, 2 runs (29 atoms, 2×2×2 k-mesh, spin-polarised, light settings): 68 s to 37 min each on 4 vCPUs (AMD EPYC).", "r²SCAN+U relaxation, 8 runs (spin-polarised): from 44 s (29 atoms, 5×5×5 k-mesh, 6 steps) to 19 min (29 atoms, 45 k-points, 24 steps) on 16 vCPUs (AMD EPYC), summing to 82 min.", "r²SCAN+U search for the lowest filling of the orbitals, with its SCF unconverged (29 atoms, 2×2×2 k-mesh, spin-polarised, light settings): 86 min on 4 vCPUs (AMD EPYC).", "r²SCAN+U relaxation, 5 runs (spin-polarised): from 5.6 min (29 atoms, 105 k-points, 2 steps) to 40 min (29 atoms, 105 k-points, 16 steps) on 16 vCPUs (AMD EPYC), summing to 76 min.", "r²SCAN+U relaxation, 3 runs (29 atoms, 96 k-points, spin-polarised): from 23 min (5 steps) to 46 min (14 steps) on 32 vCPUs (AMD EPYC), summing to 96 min.", "r²SCAN+U single point, 19 runs (spin-polarised): from 48 s to 5.8 min (both of those: 29 atoms, 45 k-points, light settings) on 16 vCPUs (AMD EPYC), summing to 42 min.", "r²SCAN+U relaxation, with its SCF unconverged, 2 runs (29 atoms, 96 k-points, spin-polarised): 12 min and 26 min (3 steps) on 16 vCPUs (AMD EPYC).", "r²SCAN+U single point with band energies, 2 runs (29 atoms, 6×6×6 k-mesh, spin-polarised): 2.3 min (bands at 43 k-points) and 2.4 min (bands at 73 k-points) on 16 vCPUs (AMD EPYC).", "Together these used 138 vCPU-hours."]}}